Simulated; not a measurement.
{"formula": "ErScS3", "space_group": "Pnma", "property": "dielectric response", "method": {"name": "r²SCAN perturbation theory, at 0 K", "program": "our DFT code", "known_error": "In our tests against measurements, in r²SCAN, electronic permittivities over 5, in transition metals' compounds, were typically 16% too high (12 crystals), and static ones from 20 to 40 were 16% off (20, mostly measured at room temperature), but no tested crystal had 4f in the core without being an oxide."}, "notes": ["The indices and the reflectance, at normal incidence, hold well below the gap and above the vibrations, and the polarisability is by Clausius and Mossotti's relation. A single permittivity is a mean over directions, and the single index and the reflectance follow from the mean electronic permittivity. The principal indices are listed lowest first, and the birefringence is their spread.", "Tensors have x along a and y in the plane of a and b, and a Born tensor is that of the atom at its site's listed position, with a row for each direction of the field. An element's sites are numbered in the structure's order.", "The listed frequencies are harmonic, at Γ and transverse, with each degenerate set given once. Stability away from Γ wasn't calculated.", "The remaining notes are on the crystal's structure and ground state.", "Er is calculated as trivalent, with its 4f electrons held in the core, so their moment and levels are left out. Its PAW file is pslibrary's, regenerated with an added f projector that was set by agreement with VASP.", "The gap in r²SCAN is usually too narrow, but the 4f levels that are left out, above all Pr's and Tb's, can really lie inside a wide gap, and make the real one narrower still."], "structure": {"cell": {"a": 6.953, "b": 9.512, "c": 6.338}, "sites": [["Er", "4c", 0.101, 0.25, 0.458], ["Sc", "4a", 0, 0, 0], ["S", "4c", 0.4492, 0.25, 0.6483], ["S", "8d", 0.184, 0.5733, 0.676]], "relaxed_in": "r²SCAN", "starting_structure": "a calculated one from the Materials Project"}, "values": {"static_permittivity": 20.1, "electronic_permittivity": 7.24, "ionic_permittivity": 12.9, "refractive_index": 2.69, "principal_refractive_indices": [2.658, 2.674, 2.742], "birefringence": 0.083, "reflectance_below_the_gap": 0.21, "electronic_polarisability_Å3_per_formula_unit": 16.9, "static_permittivity_tensor": [[20.0, 0, 0], [0, 21.1, 0], [0, 0, 19.3]], "electronic_permittivity_tensor": [[7.52, 0, 0], [0, 7.15, 0], [0, 0, 7.07]], "born_charges_e": [{"site": "Er", "mean": 3.95, "tensor": [[4.43, 0, 0.01], [0, 3.5, 0], [0.16, 0, 3.93]]}, {"site": "Sc", "mean": 4.17, "tensor": [[4.44, -0.14, -0.09], [-0.09, 4.07, -0.08], [0.52, 0.48, 4.0]]}, {"site": "S1", "mean": -2.72, "tensor": [[-2.22, 0, -0.8], [0, -3.33, 0], [-0.56, 0, -2.62]]}, {"site": "S2", "mean": -2.7, "tensor": [[-3.33, 0.23, 0.61], [0.23, -2.12, -0.13], [0.51, -0.14, -2.65]]}], "infrared_active_frequencies_cm-1": [82, 88, 104, 110, 112, 128, 154, 177, 178, 184, 187, 205, 215, 218, 240, 261, 274, 288, 293, 303, 307, 317, 318, 333, 336], "permittivity_that_each_adds": [0.02, 0.0, 1.32, 0.43, 1.06, 0.23, 0.86, 1.66, 1.47, 0.25, 0.05, 0.32, 0.14, 0.11, 1.81, 0.52, 0.62, 0.47, 0.24, 0.13, 0.05, 0.58, 0.03, 0.05, 0.47], "other_optical_frequencies_cm-1": [25, 61, 67, 75, 76, 98, 110, 120, 141, 146, 167, 169, 174, 185, 186, 207, 208, 226, 256, 260, 269, 273, 275, 275, 288, 290, 304, 307, 322, 328, 359, 362], "highest_polar_longitudinal_frequency_cm-1": 406}, "ground_state": {"method": "r²SCAN", "program": "our DFT code", "energy_above_hull_meV_per_atom": 16, "magnetic_order_without_4f_moments": "none"}, "notes_on_the_results": {"notes": ["Of the 12.9 that the ions add to the mean permittivity, 1.81 comes from the vibration at 240 cm⁻¹ (kinetic energy 51% Sc and 45% S), 1.66 from that at 177 cm⁻¹ (66% S and 34% Sc) and 1.47 from that at 178 cm⁻¹ (54% Sc and 45% S). The lowest vibration that adds 0.1 or more is at 104 cm⁻¹ (44% S, 34% Er and 21% Sc), and adds 1.32. The polar vibrations' mean frequency, weighted by what each adds and taken over inverse squares, is 164 cm⁻¹.", "The lowest optical vibration's kinetic energy is 61% Er and 31% S, and the highest one's 100% S.", "The structure's symmetry forbids piezoelectricity.", "The remaining notes are on the crystal's structure and ground state.", "The crystal's relaxation began in space group Pna2_1 with 20 atoms in the primitive cell, and ended within 0.03 Å of the higher symmetry of space group Pnma."]}, "run_times": {"this_property": ["Our DFT code, r²SCAN DFPT Γ-point phonons, permittivity and Born charges with their ground state (20 atoms, 36 k-points, 384-point k-mesh for the field's response in a reduced basis): 12 min on 16 vCPUs (Intel Xeon)."]}}